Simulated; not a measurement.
{"formula": "W5RuIr6", "space_group": "Immm", "property": "orbital make-up of the electronic states", "method": {"name": "r²SCAN, with Löwdin's projections of the states", "program": "our DFT code", "known_error": "In our tests on 61 crystals, our DFT code and VASP agreed within 0.05 eV on a centre and 1 point on a share nine times in ten, but another choice of orbitals often changes a share by 10 to 60% of itself, and typically moves a centre by 0.1 eV, or by 0.3 for an early metal's d and 0.7 for a metal's p."}, "notes": ["Our DFT code projects the states on free atoms' orbitals, made orthogonal by Löwdin's method, and our own script averages over energy, so counts and shares are approximate.", "A shell's centre is the mean energy of the middle 80% of its filled states, over all its element's atoms, and its marks are the means around their 10% and 90% points. Its count includes its share of the bonds, so a formally empty shell has one too.", "Energies are from the Fermi level, and states are counted down to −12 eV, or −17 for W 5d. A shell may have gaps between its marks, so its centre is a mean and needn't be a level. Weight in a distant band can pull a mark far out, and the centre too.", "Densities of states are of both spins, and are converged to about 5%, except beside narrow peaks and in dips. Those at the Fermi level are averaged over about 0.1 eV, so beside a steep edge they take in its tail.", "The rest of the states lies in shells that aren't named, such as most elements' outer s, or in no orbital, as between the atoms. Most metals' empty p shells aren't projected on, so their neighbours' counts and shares take in part of that weight.", "These states are calculated without spin–orbit coupling, which would split Ir 5d and W 5d."], "structure": {"cell": {"a": 3.885, "b": 7.796, "c": 11.66}, "sites": [["W", "2a", 0, 0, 0], ["W", "4i", 0, 0, 0.3354], ["W", "4j", 0.5, 0, 0.1663], ["Ru", "2d", 0.5, 0, 0.5], ["Ir", "4h", 0, 0.2504, 0.5], ["Ir", "8l", 0, 0.251, 0.1663]], "relaxed_in": "r²SCAN", "starting_structure": "a calculated one from the Alexandria database"}, "values": {"filled_shells": {"W 5d": {"electrons_per_atom": 4.9, "centre_eV": -3.48, "lower_mark_eV": -6.5, "upper_mark_eV": -0.9}, "Ru 4d": {"electrons_per_atom": 7.2, "centre_eV": -3.22, "lower_mark_eV": -6.2, "upper_mark_eV": -0.8}, "Ir 5d": {"electrons_per_atom": 7.8, "centre_eV": -3.85, "lower_mark_eV": -6.4, "upper_mark_eV": -1.3}}, "states_at_the_fermi_level_per_eV_per_atom": 0.5, "mean_states_per_eV_per_atom_in_ranges_from_the_fermi_level": {"−1.5 to 0 eV": 0.76, "−0.3 to 0 eV": 0.45, "0 to 0.3 eV": 0.5, "0 to 1.5 eV": 0.74}, "shares_at_the_fermi_level_percent": {"W 5d": 45, "Ir 5d": 31, "Ru 4d": 16, "the rest": 9}, "states_at_the_fermi_level_per_eV_per_atom_of_its_element": {"W 5d": 0.54, "Ru 4d": 0.93, "Ir 5d": 0.31}}, "ground_state": {"method": "r²SCAN", "program": "our DFT code", "energy_above_hull_meV_per_atom": 53, "magnetic_order": "none"}, "notes_on_the_results": {"notes": ["Within 1.5 eV of the Fermi level the density of states, per eV and atom and averaged over about 0.1 eV, is highest (1.07) at −1.30 eV. Within 1.5 eV of the Fermi level it is lowest (0.43) at −0.15 eV."]}, "run_times": {"this_property": ["Our DFT code, r²SCAN single point with density of states (12 atoms, 10×10×10 k-mesh, 19×19×19 k-mesh for the density of states): 4.0 min on 16 vCPUs (Intel Xeon)."]}}